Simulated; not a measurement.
{"what": "Modifying a surface, as before an etch: added HCl, on GaN(10-10), with one OH on each top Ga and one H on each top N", "coverage": "2 HCl molecules in the cell, which is 2.0 per nm², or 1/3 for each (1×1) cell of the unreconstructed face", "series": "The coverage changes, through 1, 2, 4, 6 and 8 in the cell.", "method": "Plane-wave PAW DFT in our DFT code, with a smooth cutoff centred on 570 eV, a Γ-centred 2×2 mesh, a dipole correction, and Gaussian smearing of 0.02 eV, extrapolated to zero. Slabs and gases were relaxed in r²SCAN+rVV10. RPBE, rev-vdW-DF2 and HSE06 are single points on the r²SCAN+rVV10 structures and lattice, and of those only rev-vdW-DF2 has dispersion. The cell keeps the untreated lattice, so a modified layer can be strained. Energies have no zero-point, thermal or spin–orbit terms, and none is a barrier. Each slab's energy had a search for lower electronic states, spin-polarised ones included (a lighter one in HSE06). Each gas is the lowest of a few shapes, in each functional's own lowest spin, which needn't be the measured ground state.", "starting_surface": "Ga₄₈H₂₄N₄₈O₁₂, over 98.6 Å². The slab was cut from the bulk crystal, with 4 bilayers and the same ending on its back. That and the lowest 2 bilayers are held. The best arrangements from annealing with the learned potential PET-MAD-S were at most 0.01 eV lower in DFT.", "search": "Basin hopping with short anneals, on the learned potentials PET-MAD-XS and PET-MAD-S (1.6), which have no spin, tried 5,193 structures, with the added atoms on the surface, in its bonds and beneath it. The lowest structures at a lower coverage (repeated at other sites), at a neighbouring coverage (after a further search) and with other added elements were also tried here, first on a learned potential. The structure shown was missed by this coverage's own search, and found by a further search from a neighbouring coverage's lowest. The surface's own atoms could move, but none was added or lost. A structure didn't count if a molecule had come off (but for a hydride that hydrogen bonds hold), if two like added atoms had bonded, if one lay among the held atoms, or if it stood over 6 Å above the starting top. DFT calculated 23 of them and relaxed 19, with PET-MAD-S choosing the optimiser's steps. The lowest in this cell needn't be the real surface's form, nor one that it can reach.", "known_errors": "This surface's values haven't been checked against measurements. On elemental metals, r²SCAN+rVV10 overbound 14 measured adatoms by a mean 12% of their bonds (0.41 eV), and RPBE erred by 5%. Against nine measured enthalpies of reactions among main-group gases, the bare electronic energies were off by a mean 2% (0.16 eV) in r²SCAN+rVV10, 8% in RPBE, 5% in rev-vdW-DF2 and 2% in HSE06. Against four of tungsten's fluorides, which also lack spin–orbit coupling, r²SCAN+rVV10 overbound by a mean 7% (0.9 eV). Removal energies haven't been checked against measurements, and aren't etch rates. They can jump by several eV between coverages, with how well the hole heals. Of about 1,600 whose remaining atoms another calculation also reached, a fifth were over 10% lower with the rest in its lowest known form. RPBE's removal energies can be far below the others'. In one test each on Si, TiN and HfO₂, relaxing the slabs in RPBE at its own volume raised them by 1, 5 and 19% (up to 0.65 eV), which closed under a fifth of that difference. A second search, twice as hard and from another seed, ended over 0.05 eV a cell above or below the first in 3 of 78 plain overlayers, and in 33 of 76 rebuilt layers. Those 33 differed by a median 3% of the mean reaction energy (0.04 eV), and four by over 10%. On the same structures and one k-point, VASP differed from our DFT code by a mean 0.7% in both 173 reaction energies (0.01 eV) and 100 removal energies (0.03 eV). Lower structures can still have been missed. A rebuilt layer's shift of levels depends on the structure that its search ended in, which all the methods share. In 76 such layers a second search moved it by a mean 22% (0.24 eV) in r²SCAN+rVV10, and by up to 2 eV, with a change of sign. It moved 78 plain overlayers' shifts by a mean 4%, and seven of those by 0.05 to 0.5 eV.", "lowest_structure_in_r²SCAN+rVV10": "Back bonds broken in the cell: 6 (6 of them to the starting surface's bridging OH, NHₓ or F). Added atoms that lie beneath a neighbour, other than H on N, O or a halogen: 0. Still whole: 0 of the 2 HCl. New bonds among the surface's own atoms: 1 Ga–N. Formed, and still on the surface: 2 NH₃ (1 bonded to an atom of the surface).", "reaction_energies_eV (negative is downhill)": [{"reaction": "HCl(g) → HCl(surface, split or whole)", "mean_from_the_starting_surface": {"r²SCAN+rVV10": -1.54, "RPBE": -1.0, "rev-vdW-DF2": -1.4, "HSE06": -1.25}, "methods_on_its_sign": "they agree", "mean_from_1_to_2_in_the_cell": {"r²SCAN+rVV10": -1.5, "RPBE": -1.03, "rev-vdW-DF2": -1.36, "HSE06": -1.28}}], "taking_off_an_atom": {"about": "The energy to take one atom of the surface into the gas, alone or with ligands from within 5 Å. PET-MAD-S ranked up to 12 unlike atoms that have enough within that reach, mostly with only their own and the nearest others, and DFT relaxed what the easiest of those left behind. That had no further search, so each value is an upper bound on its reaction's energy in this cell. A lone atom was taken from a modified site. Bonds and moves are net changes, since a like atom can drop into the hole. Only these products were tried.", "from_this_surface": [{"leaves_as": "NH₃(g)", "its_unpaired_electrons_in_r²SCAN+rVV10": 0, "energy_eV": {"r²SCAN+rVV10": 0.78, "RPBE": 0.35, "rev-vdW-DF2": 0.73, "HSE06": 0.57}, "methods_on_the_sign": "they agree", "its_ligands": "It had 3 of its 3 ligands already.", "atoms_tried": 6, "largest_move_of_the_rest_Å": 0.29}]}, "the_modified_layer": {"about": "All in r²SCAN+rVV10, as means over each group. For the surface's own atoms, two numbers are the values before and after the modification. Bonds are judged by distance. A back bond joins two of the starting surface's atoms, other than H and terminal groups, and counts as broken once it's 25% longer or another atom has gone into it. ICOHP (more negative for a stronger covalent bond, and not a bond energy) and the bond order ICOBI come from our DFT code's own, still provisional projection, and compare only between bonds of the same elements. Bader's charges are left out where their basins are in doubt. Löwdin's depend on the projection, and show only trends. The starting surface already has atoms like the added ones, so which count as added, here and in the structure, goes only by matching their places, and differs from the net change. That also counts any contact that has only slipped across our limit for a bond, with hardly a move.", "added_atoms": [{"atoms": "1 Cl, held by hydrogen bonds alone", "Bader_charge_e": -0.77, "Löwdin_charge_e": -0.6}, {"atoms": "1 Cl, bonded to 1 Ga", "height_over_those_Å": 2.12, "Bader_charge_e": -0.61, "Löwdin_charge_e": -0.25, "Cl–Ga": {"length_Å": 2.157, "ICOHP_eV": -7.11, "ICOBI": 0.89}}, {"atoms": "2 H, bonded to 1 N", "height_over_those_Å": 0.17, "Bader_charge_e": 0.46, "Löwdin_charge_e": 0.33, "H–N": {"length_Å": 1.038, "ICOHP_eV": -8.71, "ICOBI": 0.8}}], "net_change_in_the_count_of_H_atoms, by_their_bonds_to_atoms_other_than_H": {"H on N": 4, "H on O": -2}, "lowest_and_highest_added_atom_over_the_starting_top_Å": [-0.04, 0.81], "mean_distance_to_the_nearest_like_added_atom_Å": {"H": 2.15, "Cl": 5.37}, "the_surface's_atoms": [{"atoms": "1 Ga, bonded to 1 Cl of the added atoms", "rise_Å": -0.01, "Bader_charge_e": [1.75, 1.73], "change_of_Löwdin_charge_e": -0.08, "back_bonds_an_atom": {"before": 3.0, "kept": 2.0, "broken": 1.0}, "kept_back_bonds": {"to": "N", "length_Å": [1.943, 1.934], "ICOHP_eV": [-5.53, -5.63], "ICOBI": [0.648, 0.666]}}, {"atoms": "2 lifted N, bonded to 1 H of the added atoms", "rise_Å": 2.6, "Bader_charge_e": [-1.51, -1.22], "change_of_Löwdin_charge_e": 0.09, "back_bonds_an_atom": {"before": 3.0, "kept": 0.0, "broken": 3.0, "new": {"Ga": 0.5}}}], "broken_back_bonds_in_the_cell": 6, "held_by_hydrogen_bonds_alone": {"NH₃": 1, "Cl⁻": 1}}, "levels_eV": {"about": "The edges are the highest filled and lowest empty levels on the mesh, from the vacuum over the top face. The whole slab's are often states of its untreated back, so the upper half's take only levels with a third or more of their weight above about the starting slab's middle, and can jump by 1 eV or more as a level crosses that share. They are a thin slab's, which may be surface states, and aren't the bulk's ionisation energy or electron affinity.", "edges": {"r²SCAN+rVV10": {"before": {"whole_slab": [-6.52, -3.6], "upper_half": [-6.52, -3.6]}, "after": {"whole_slab": [-6.96, -4.17], "upper_half": [-6.96, -4.17]}}, "HSE06": {"before": {"whole_slab": [-7.1, -3.27], "upper_half": [-7.1, -3.27]}, "after": {"whole_slab": [-7.57, -3.87], "upper_half": [-7.57, -3.87]}}}, "rise_of_the_vacuum_level_over_the_held_atoms'_potential": {"r²SCAN+rVV10": 0.56, "RPBE": 0.55, "rev-vdW-DF2": 0.53, "HSE06": 0.59}}, "other_structures": {"others_that_r²SCAN+rVV10_relaxed_to_within_0.01_to_0.2_eV_a_cell": 5, "some_with_other_sites_or_bonds (which needn't be the next lowest)": [{"r²SCAN+rVV10_energy_above_this_one_eV_a_cell": 0.14, "added_atoms": "2 Cl bonded to 1 Ga; 2 H bonded to 1 N. Broken bonds of the surface's own: 6."}, {"r²SCAN+rVV10_energy_above_this_one_eV_a_cell": 0.6, "added_atoms": "2 Cl bonded to 1 Ga; 2 H bonded to 1 O. Broken bonds of the surface's own: 0."}, {"r²SCAN+rVV10_energy_above_this_one_eV_a_cell": 0.76, "added_atoms": "2 Cl bonded to 1 Ga; 2 H bonded to 1 N. Broken bonds of the surface's own: 3. New ones: 1."}]}, "structure": {"about": "Relaxed in r²SCAN+rVV10, in Cartesian Å, and without its 90 deepest atoms.", "cell": [[10.845, 0.0, 0.0], [-4.937, 9.095, 0.0], [0.0, 0.0, 33.0]], "added": ["H -3.92 8.24 16.33", "Cl -2.26 4.24 15.97", "H 5.72 6.53 15.80", "Cl 0.77 8.83 15.48"], "others": ["H 5.79 8.21 17.51", "N 5.92 8.18 16.51", "H 5.47 9.02 16.14", "H 0.01 2.60 15.66", "H 6.63 5.14 15.60", "H 8.06 0.73 15.59", "H -2.16 6.41 15.53", "H 4.94 5.04 15.51", "H 2.58 3.69 15.49", "N 5.77 5.62 15.28", "O -2.34 7.31 15.19", "O 3.29 4.21 15.09", "O 0.74 2.52 15.03", "O 8.79 0.82 14.97", "H 7.26 3.45 14.28", "H -0.93 4.92 14.26", "H 1.56 0.54 14.23", "H 4.62 8.11 14.22", "Ga -2.31 7.56 13.42", "Ga 5.75 6.05 13.38", "Ga 8.26 1.47 13.37", "Ga 0.19 3.00 13.37", "Ga 5.43 0.01 13.36", "Ga 2.95 4.53 13.35", "N 7.29 3.16 13.29", "N 4.82 7.74 13.28", "N 1.73 0.20 13.27", "N -0.72 4.72 13.27", "O 2.06 6.21 13.11", "O 4.52 1.66 13.10", "N -0.61 7.78 12.46", "N 7.44 6.24 12.46", "Ga -2.46 4.54 12.44", "N 4.66 4.74 12.44", "N 7.11 0.19 12.42", "Ga 0.00 0.02 12.42", "N -0.92 1.71 12.41", "Ga 0.32 6.08 12.41", "Ga 5.58 3.05 12.41", "N 1.88 3.24 12.41", "Ga 3.11 7.60 12.39", "Ga 2.78 1.54 12.39"]}, "run_times": ["r²SCAN+rVV10 relaxation of the starting surface in our DFT code, with other functionals' single points (132 atoms): 1,837 s on 16 vCPUs (Intel Xeon).", "r²SCAN+rVV10 relaxations of a gas in our DFT code, with other functionals' single points, 2 runs (2 to 4 atoms): 56 to 291 s each on 8 vCPUs (AMD EPYC).", "relaxations with the treatment undone, on the learned potential PET-MAD-S (1.6): 42 s on 16 vCPUs (AMD EPYC 9755).", "HSE06 single points in our DFT code, from r²SCAN+rVV10's states, 2 runs (132 to 136 atoms): 40 to 74 s each on one H100.", "basin hopping on the learned potentials PET-MAD-XS and PET-MAD-S (1.6), 5 runs (136 atoms): 1,429 to 2,068 s each on 16 vCPUs (AMD EPYC, Intel Xeon).", "r²SCAN+rVV10 relaxations of a coverage's candidates in our DFT code, with other functionals' single points, 5 runs (136 atoms): 732 to 2,012 s each on 16 vCPUs (AMD EPYC, AMD EPYC 9755, Intel Xeon, Intel Xeon 6975P-C).", "relaxations with a learned potential, and not DFT, 5 runs (136 atoms): 1 to 4 s each on one shared H100.", "r²SCAN+rVV10 relaxations of the surfaces that products leave behind, in our DFT code, with other functionals' single points (132 atoms): 1,248 s on 16 vCPUs (AMD EPYC 9755)."]}